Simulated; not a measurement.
{"formula": "La3AuSi3", "space_group": "Imm2", "property": "Mössbauer parameters", "of": {"nucleus": "197Au"}, "method": {"name": "r²SCAN", "program": "dft", "known_error": "Those of linear gold(I) were 11 to 38% too small, and those of square-planar gold(III) up to 1.9 mm/s off, most of all where the measured one is near zero. These runs use the DFT code's usual PAW data, as the ground state did."}, "notes": ["The hyperfine field rests on the calculated magnetic order, leaves out its orbital and dipolar parts, which can be as large, and isn't given as a value. It has hardly been tested at this nucleus, and may be several times off.", "Spin–orbit coupling is left out, which can move the gradients at and beside Au. In our tests it moved some heavy elements' by next to nothing, and Bi's in Bi₂Se₃ by over half.", "The gradients are those of the magnetic state, whose order, uneven filling of the orbitals or slight distortion can give a site a gradient or an asymmetry that the structure's symmetry forbids.", "The line was fitted to shifts from −1.47 to +2.45 mm/s, so one outside that range may be further off.", "The remaining notes are on the crystal's structure and ground state.", "r²SCAN can give a metal moments that are too large, or that the real one lacks, and can choose the wrong order."], "structure": {"cell": {"a": 4.17, "b": 4.453, "c": 18.867}, "sites": [["La", "2a", 0, 0, 0], ["La", "2a", 0, 0, 0.3709], ["La", "2b", 0, 0.5, 0.6805], ["Au", "2b", 0, 0.5, 0.2482], ["Si", "2a", 0, 0, 0.5466], ["Si", "2a", 0, 0, 0.8244], ["Si", "2b", 0, 0.5, 0.1185]], "relaxed_in": "r²SCAN", "starting_structure": "a calculated one, made by putting other elements into a structure from the Materials Project or the Crystallography Open Database and relaxing it with the learned potential PET-OMat"}, "values": {"sites": {"Au": {"isomer_shift_mm_per_s": null, "quadrupole_splitting_mm_per_s": 3.86, "Vzz_1e21_V_per_m2": 36.4, "asymmetry": 0.01, "Vzz_axis": "along b", "contact_hyperfine_field_T": null}}}, "ground_state": {"method": "r²SCAN", "program": "dft", "energy_above_hull_meV_per_atom": 28, "magnetic_order": "antiferromagnetic"}, "notes_on_the_results": {"notes": ["The parameters are for atoms at rest. Velocities are for the γ ray of 77.3 keV. The splitting has the sign of eQVzz, for the ground level's tabulated quadrupole moment Q of +547 mb (Stone, IAEA, INDC(NDS)-0833, 2021).", "At Au the isomer shift comes out as +4.85 mm/s.", "At Au the calculation gives a contact hyperfine field of size 2.5 T.", "By Löwdin's projections in the DFT code, Au's d orbitals hold 9.52 electrons, and dxy + dx²−y² − (dxz + dyz)/2 − dz² is −0.05, with z along the axis of Vzz. These counts move charge from anions to cations, so they compare only between sites with like neighbours, and to about 0.03 electron. A positive imbalance makes Vzz more positive, but uneven p orbitals, which aren't counted, often outweigh it.", "The isomer shift is against a source in Pt, from the density at the nucleus by a straight line that is fitted to the measured shifts of 12 sites. It misses those by nearly a fifth of their range, so the shift isn't given as a value."]}, "run_times": {"this_property": ["r²SCAN single point with electric field gradients (14 atoms, 546 k-points, spin-polarised): 93 s on 16 vCPUs (Intel Xeon).", "r²SCAN single point with electric field gradients on a coarser k-mesh as a check (14 atoms, 252 k-points, spin-polarised): 6.5 min on 4 vCPUs (Intel Xeon).", "r²SCAN single point (14 atoms, 256 k-points, spin-polarised): 62 s on 16 vCPUs (AMD EPYC).", "Together these used 67 vCPU-minutes."]}}